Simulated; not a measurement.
{"formula": "Cs4USe5", "space_group": "I4", "property": "relaxed structure and formation energy", "method": {"name": "r²SCAN+rVV10", "program": "dft", "known_error": "On compounds of Pa to Cm in our tests, with or without rVV10, it missed over 50 measured formation enthalpies by 0.07 to 0.08 eV per atom and 147 volumes by 2.2% on average. Its competing phases and elements may have used any of our builds. Put on one zero, their energies agreed within 0.13 meV per atom in nine of ten, but about one magnetic run in fifty ended in another state."}, "notes": ["A learned potential took the relaxation's first steps, and DFT finished it. No distortion of lower symmetry was looked for, except any that an order of spins or orbitals brings, so the crystal may be unstable against one.", "The values with spin–orbit coupling rest on a further run, with no atom moved. All the others leave it out. With Pa to Cm we haven't tested the coupling's effect on the formation energy against measurement, and it can differ much between functionals and between programs.", "The hull is built from a list of measured and predicted phases of these elements, in the same method. Most of those were relaxed by a learned potential and then loosely by DFT, which in a few left the potential's cell as it was.", "In our tests the cohesive energies of Th to Cm missed by up to 1 eV per atom.", "A label such as Se1 counts that element's sites, in the structure's order.", "The formation energy is relative to bcc Cs, α-U and trigonal Se.", "Uranium has no stable isotope, so this crystal is radioactive.", "With spin–orbit coupling a gap in r²SCAN+rVV10 is usually too narrow, so it needn't be nearer the real one than the gap without."], "caution": "Some of these results are doubtful; see the notes after them.", "values": {"formation_energy_eV_per_atom": -1.352, "energy_above_hull_meV_per_atom": 76, "cohesive_energy_eV_per_atom": 3.61, "band_gap_eV": 0.86, "gap_is_direct": true, "least_direct_gap_eV": 0.86, "density_g_per_cm3": 4.87, "volume_Å3_per_atom": 39.68, "magnetic_order": "none", "formation_energy_with_spin_orbit_eV_per_atom": -1.371, "band_gap_with_spin_orbit_eV": 0.64, "least_direct_gap_with_spin_orbit_eV": 0.7, "dimensions_of_bonding": 3, "is_polar": true, "nearest_neighbours_Å": {"U–Se": 2.62, "Cs–Se": 3.49}, "neighbours": {"Cs": "6 Se at 3.49 to 3.87 Å", "U": "5 Se (1 at 2.62 and 4 at 2.65 Å) [USe₅ square pyramid]", "Se1": "1 U at 2.62 Å and 4 Cs at 3.49 Å", "Se2": "1 U at 2.65 Å and 5 Cs at 3.57 to 3.87 Å"}, "lowest_mixture_of_other_formulas": [{"formula": "Cs3USe4", "space_group": "P2/c", "share_of_atoms": 0.8, "formation_energy_eV_per_atom": -1.49, "structure_is_by_analogy": true}, {"formula": "Cs2Se2", "space_group": "Pbam", "share_of_atoms": 0.2, "formation_energy_eV_per_atom": -1.179, "structure_is_by_analogy": true}], "energy_above_that_mixture_meV_per_atom": 76}, "structure": {"cell": {"a": 10.685, "c": 6.951}, "sites": [["Cs", "8c", 0.0788, 0.3116, 0], ["U", "2a", 0, 0, 0.468], ["Se", "2a", 0, 0, 0.0905], ["Se", "8c", 0.0886, 0.2304, 0.5026]], "relaxed_in": "r²SCAN+rVV10", "before_relaxation": {"source": "a calculated one from the Open Quantum Materials Database", "space_group": "I4", "cell": {"a": 11.022, "c": 7.209}, "sites": [["Cs", "8c", 0.0977, 0.2995, 0], ["U", "2a", 0, 0, 0.4666], ["Se", "2a", 0, 0, 0.1021], ["Se", "8c", 0.0753, 0.229, 0.5027]]}}, "notes_on_the_results": {"notes": ["Another structure of this formula, one built by analogy with a form of K₄UO₅, in space group P-1, lies 54 meV per atom below the crystal. That structure has a formation energy of −1.406 eV per atom and 39.1 Å³ per atom, and is listed with 20 atoms in its primitive cell. On its own mesh of k-points, that structure's gap is 0.9 eV in r²SCAN+rVV10 (a full calculation, which looks between those k-points, may find it up to 1 eV narrower, or closed).", "No moments survive from a start with parallel spins.", "The band gap is direct, at the zone-boundary point k = (1, 0, 0). Here k is in the reciprocal axes of the conventional cell.", "At its size, the gap in r²SCAN+rVV10 is typically 20 to 40% too narrow, by our tests, and can be under half the real one."]}, "run_times": {"relaxation_and_ground_state": ["The learned potential PET-OMat, first guess at the structure, which DFT may not use (10 atoms): 9 s on 4 vCPUs (Intel Xeon).", "r²SCAN+rVV10 single point, 2 runs (10 atoms, 32 k-points): 16 s and 42 s (spin-polarised) on 4 vCPUs (Intel Xeon).", "r²SCAN+rVV10 single point (10 atoms, 192 k-points): 21 s on 16 vCPUs (Intel Xeon).", "r²SCAN+rVV10 relaxation, 2 runs (10 atoms): 60 s (96 k-points, 2 steps) and 2.2 min (45 k-points, 8 steps) on 16 vCPUs (Intel Xeon).", "r²SCAN+rVV10 single point with band energies (10 atoms, 81 k-points, bands at 62 k-points): 26 s on 16 vCPUs (Intel Xeon).", "r²SCAN+rVV10 single point with band energies (10 atoms, 81 k-points, bands at 3 k-points): 35 s on 4 vCPUs (Intel Xeon).", "r²SCAN+rVV10+SOC single point with band energies, 2 runs (10 atoms, 32 k-points): 23 s (with a search for the band edges over many further k-points) and 28 s (bands at 7 k-points) on 16 vCPUs (Intel Xeon).", "Together these used 84 vCPU-minutes."]}}